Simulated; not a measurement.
{"formula": "LaYAl", "space_group": "P-6m2", "property": "orbital make-up of the electronic states", "method": {"name": "r²SCAN, with Löwdin's projections of the states", "program": "our DFT code", "known_error": "In our tests on 61 crystals, our DFT code and VASP agreed within 0.05 eV on a centre and 1 point on a share nine times in ten, but another choice of orbitals often changes a share by 10 to 60% of itself, and typically moves a centre by 0.1 eV, or by 0.3 for an early metal's d and 0.7 for a metal's p."}, "notes": ["Our DFT code projects the states on free atoms' orbitals, made orthogonal by Löwdin's method, and our own script averages over energy, so counts and shares are approximate.", "A shell's centre is the mean energy of the middle 80% of its filled states, over all its element's atoms, and its marks are the means around their 10% and 90% points. Its count includes its share of the bonds, so a formally empty shell has one too.", "Energies are from the Fermi level, and states are counted down to −12 eV, or −17 for La 5d, Y 4d and Al 3p. A shell may have gaps between its marks, so its centre is a mean and needn't be a level. Weight in a distant band can pull a mark far out, and the centre too.", "Densities of states are of both spins, and are converged to about 5%, except beside narrow peaks and in dips. Those at the Fermi level are averaged over about 0.1 eV, so beside a steep edge they take in its tail.", "The rest of the states lies in shells that aren't named, such as most elements' outer s, or in no orbital, as between the atoms. Most metals' empty p shells aren't projected on, so their neighbours' counts and shares take in part of that weight.", "The d shells of La and Y are wide enough to take in part of the neighbours' states, so their weight in the filled states and at the Fermi level can be too high.", "The f shell of La is empty in the free atom, so its count is mixed in from other states, and its weight in the filled states and at the Fermi level depends much on the projection."], "caution": "The crystal's structure or ground state is in some doubt; see the notes after the results.", "structure": {"cell": {"a": 5.418, "c": 6.776}, "sites": [["La", "2g", 0, 0, 0.2351], ["Y", "1c", "1/3", "2/3", 0], ["Y", "1f", "2/3", "1/3", 0.5], ["Al", "1d", "1/3", "2/3", 0.5], ["Al", "1e", "2/3", "1/3", 0]], "relaxed_in": "r²SCAN", "starting_structure": "a calculated one from the Alexandria database"}, "values": {"filled_shells": {"La 5d": {"electrons_per_atom": 2.3, "centre_eV": -1.35, "lower_mark_eV": -3.9, "upper_mark_eV": -0.3}, "La 4f": {"electrons_per_atom": 0.1, "centre_eV": -0.67, "lower_mark_eV": -2.2, "upper_mark_eV": -0.1}, "Y 4d": {"electrons_per_atom": 1.9, "centre_eV": -1.26, "lower_mark_eV": -4.2, "upper_mark_eV": -0.2}, "Al 3p": {"electrons_per_atom": 2.4, "centre_eV": -1.26, "lower_mark_eV": -2.5, "upper_mark_eV": -0.3}}, "states_at_the_fermi_level_per_eV_per_atom": 0.95, "mean_states_per_eV_per_atom_in_ranges_from_the_fermi_level": {"−1.5 to 0 eV": 1.05, "−0.3 to 0 eV": 0.87, "0 to 0.3 eV": 0.92, "0 to 1.5 eV": 0.88}, "shares_at_the_fermi_level_percent": {"La 5d": 37, "Y 4d": 33, "Al 3p": 17, "La 4f": 5, "the rest": 8}, "states_at_the_fermi_level_per_eV_per_atom_of_its_element": {"La 5d": 1.06, "La 4f": 0.14, "Y 4d": 0.94, "Al 3p": 0.48}}, "ground_state": {"method": "r²SCAN", "program": "our DFT code", "energy_above_hull_meV_per_atom": 63, "magnetic_order": "antiferromagnetic"}, "notes_on_the_results": {"notes": ["Within 1.5 eV of the Fermi level the density of states, per eV and atom and averaged over about 0.1 eV, is highest (1.44) at −0.45 eV. It stays above half of that from −1.48 to +0.88 eV. Within 1.5 eV of the Fermi level it is lowest (0.44) at +1.05 eV.", "The remaining notes are on the crystal's structure and ground state.", "The crystal's relaxation began in space group P6_3/mmc with 6 atoms in the primitive cell, and didn't keep that symmetry.", "Only some starts reach its moments, and DFT often gives such a metal moments that the real one lacks, so this one's may not be real."]}, "run_times": {"this_property": ["Our DFT code, r²SCAN single point with density of states, 2 runs (12 atoms, 192 k-points, 980-point k-mesh for the density of states, spin-polarised): 47 to 48 s each on 16 vCPUs (AMD EPYC)."]}}